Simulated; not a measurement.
{"defect": "Ga in place of Hf", "place": "0.4 Å into the amorphous HfO₂ from interface 2, amorphous InGaZn₄O₇ over amorphous HfO₂", "stack": "amorphous HfO₂ on amorphous InGaZn₄O₇", "series": ["Ga on the Hf site of amorphous HfO₂ in a stack of amorphous HfO₂ on amorphous InGaZn₄O₇, by its depth at interface 2, amorphous InGaZn₄O₇ over amorphous HfO₂"], "model": "The clean cell has 263 atoms and is 11.0 × 11.0 Å in the plane. It repeats 14 Å of amorphous InGaZn₄O₇ and 12 Å of amorphous HfO₂, with no vacuum. The periodic stack has 14 Å of amorphous InGaZn₄O₇ and 12 Å of amorphous HfO₂, with two abrupt interfaces and no hydrogen. Both glasses were melted and quenched together, with walls to keep their cations from mixing, on the learned potential NEP89, and then annealed on the learned potential PET-MAD, while a restraint kept the layers from polarising along the normal. This one was chosen from 10 that r²SCAN relaxed, by their energies, gaps, built-in fields and odd coordinations. r²SCAN aged it by keeping whichever of 560 local disturbances lowered it, and relaxed its atoms and its period at a fixed area. It is one model of many possible local structures.", "method": "Plane-wave PAW DFT in our DFT code, with waves that fade out about a cutoff of 510 eV and end at 561, the one k-point (¼, ¼, ¼) and 0.01 eV of Gaussian smearing. The meta-GGA r²SCAN and the screened hybrid HSE06 each relaxed all the atoms, at a fixed lattice. The learned potential PET-MAD, which knows no charge, relaxed 44 starts near this site and proposed 13 forms. Rough neutral single points, and then the relaxed states' orbitals, suggested which charges could be stable with the Fermi level between about -0.2 and 4.1 eV on HSE06's scale below. No charge past ±4 was tried, nor past ±2 in a cell that differs from the clean one only by an O atom or an added H. r²SCAN relaxed the likeliest forms, and some that were built by rule, with the charge +4, +3, +2, +1, 0 or −1. In each charge that it held, it also relaxed any new form among the lowest two that another learned potential found from those forms and 32 or more distortions. That search had two rounds, whose starts and forms are counted together, repeats included. The second had more and other distortions, and handed up to twice as many forms to r²SCAN. HSE06 relaxed the lowest of them and further starts, with the charge +1, 0 or −1. Each charge's lowest state was then solved again, in every functional, with a free spin and a search for lower electronic states. A charge counts only if it stays at the defect. Its periodic images are removed by this study's own solution of Komsa and Pasquarello's model, with a Gaussian charge and a fitted dipole between layers of calculated permittivity, lined up at the far atoms. As a check, HSE06 relaxed each state again in a cell of twice the area, without that search. A layer's band edges are calculated apart, in the same functional on a k-mesh, and lined up by the potential at its inner atoms. They are the bulk material's, and lack a thin layer's confinement, though a monolayer's are those of the lone sheet. A crystal's have r²SCAN's shift from spin–orbit coupling, which nothing else has, and a glass's lie in the tails of its bands. No energy has vibrations or temperature.", "known_errors": "Against 10 measured levels of dangling bonds at Si and SiC under SiO₂, HSE06 was 0.58 eV off on average (28% of the gap). That failed our check, as it did no better between like cases than predicting no change. On Si its +1/0 levels were on average 0.31 eV too low (28%), and its 0/−1 levels 0.13 eV too high (12%). On SiC those of a C adatom over a second-layer C, which may not be the measured centre, were 2.01 eV too high (62%). Against 46 measured levels of main-group defects in bulk crystals, placed in the middle of such stacks' channels, HSE06 gave a value for 43, and was 0.13 eV off on average (7% of the gap). That missed our marks, but beat predicting no change between like cases. Against 24 measured levels of transition metals placed likewise, HSE06 was 0.18 eV off on average (13% of the gap). That passed our check. Against 9 measured levels in insulators, which are less surely assigned, HSE06 gave a value for 7, and was 0.54 eV off on average (8% of the insulator's calculated gap), mostly too low. That missed our marks, but beat predicting no change between like cases. Against 36 measured valence offsets at insulators, HSE06 was 0.73 eV off on average (36% of their size), mostly too low. That missed our marks, but beat predicting no change between like cases. HSE06's isotropic hyperfine couplings were a median of 22% from 9 measured ones. That missed our marks, but beat predicting no change between like cases. A 4×4 k-mesh moved r²SCAN's formation energies of seven defects by up to 0.03 eV (about 1%) in a stack on Si that is 12 Å wide, and a Si vacancy's by 0.18 eV (about 5%) in one of 11 Å. The search for forms had one round unless the method says two, and it can miss a lower one, above all in a glass. After one round, a harder search put some charge over 0.1 eV lower in r²SCAN in 18 of 70 random defects, by 0.55 eV on average (19% of those formation energies) and up to 1.3. After two, a third round did so in 8 of 50 others, by 0.47 eV on average (23% of those formation energies) and up to 1.0. A state with fewer than two unpaired electrons had our DFT code's light search for lower electronic states, and its standard one lowered none of 180 such states. In 139 defects, VASP's r²SCAN levels on the same structures differed by 0.02 eV on average (0.8% of the first layer's HSE06 gap).", "notes": ["In charge 0 the atoms ended in different forms in HSE06 and r²SCAN, so part of their difference is one of structure.", "In HSE06's charge +1 the stack's own anions have bonded to each other (O188–O197), which takes two holes. A level that makes such a bond may be the stack's own, and the search reaches it beside only some defects.", "The defect may have further levels in its own layer's wider gap, since a charge whose orbital lies in the bands of amorphous InGaZn₄O₇ can't be kept on it here."], "conventions": "Edges, levels and orbitals count from each functional's own valence edge of amorphous InGaZn₄O₇, where that layer comes nearest to the defect. A formation energy has the Fermi level there, and exchanges atoms with α-Ga and hcp Hf. A solid element has its r²SCAN structure, a dense k-mesh, and no spin unless it's Cr, Mn, Fe, Co or Ni. A hybrid's energy for a metal is a doubtful zero, as the program often warned there of an unstable state, and its search lowered Co and Ni by 0.1 to 0.3 eV an atom. Atoms keep their numbers in the clean stack. The near atoms' places count from the defect's centre, with z across the layers. Each is at its periodic image nearest that, so a bond may cross the cell's edge. An IAO charge is an atom's charge in our DFT code's intrinsic atomic orbitals. A distortion includes any shift of whole layers against each other, which so small a cell can exaggerate.", "the_site_in_the_clean_stack_in_HSE06": {"atoms": [{"atom": "Hf148", "bonds_angstrom": ["O 2.053", "O 2.086", "O 2.096", "O 2.116", "O 2.210", "O 2.232", "O 2.305"], "iao_charge": 1.52}]}, "band_edges_eV": {"HSE06": {"amorphous InGaZn₄O₇": {"valence": 0.0, "conduction": 2.47}, "amorphous HfO₂": {"valence": -0.01, "conduction": 5.55}}, "HISS": {"amorphous InGaZn₄O₇": {"valence": 0.0, "conduction": 3.4}, "amorphous HfO₂": {"valence": -0.04, "conduction": 6.32}}, "TASK": {"amorphous InGaZn₄O₇": {"valence": 0.0, "conduction": 2.25}, "amorphous HfO₂": {"valence": -0.19, "conduction": 5.13}}, "r²SCAN": {"amorphous InGaZn₄O₇": {"valence": 0.0, "conduction": 1.32}, "amorphous HfO₂": {"valence": -0.12, "conduction": 4.32}}}, "lowest held charges as the Fermi level rises through the gap of amorphous InGaZn₄O₇": {"HSE06": ["+1", "−1"], "HISS": ["+1", "−1"], "TASK": ["+1", "−1"], "r²SCAN": ["+1", "−1"]}, "charge_transition_levels": [{"charges": "+1/0", "eV": {"HSE06": 2.03, "HISS": 2.5, "TASK": 0.93, "r²SCAN": 0.85}, "against amorphous InGaZn₄O₇": {"in the gap": ["HSE06", "HISS", "TASK", "r²SCAN"]}, "in_HSE06": {"both_charges_can_be_the_lowest": false, "mass_weighted_distortion_angstrom_root_u": 13.4, "note": "The two charges differ in their bonds, so the distortion and any relaxation energy include that rebonding, which may have a barrier.", "from the edges of amorphous InGaZn₄O₇, eV": {"over_valence": 2.03, "under_conduction": 0.44}, "from the edges of amorphous HfO₂, eV": {"over_valence": 2.04, "under_conduction": 3.51}, "eV in a cell of twice the area": 2.18}}, {"charges": "+1/−1", "eV": {"HSE06": 1.58, "HISS": 2.05, "TASK": 0.5, "r²SCAN": 0.61}, "against amorphous InGaZn₄O₇": {"in the gap": ["HSE06", "HISS", "TASK", "r²SCAN"]}, "in_HSE06": {"both_charges_can_be_the_lowest": true, "mass_weighted_distortion_angstrom_root_u": 16.9, "note": "The two charges differ in their bonds, so the distortion and any relaxation energy include that rebonding, which may have a barrier.", "from the edges of amorphous InGaZn₄O₇, eV": {"over_valence": 1.58, "under_conduction": 0.89}, "from the edges of amorphous HfO₂, eV": {"over_valence": 1.59, "under_conduction": 3.97}, "eV in a cell of twice the area": 1.64}}, {"charges": "0/−1", "eV": {"HSE06": 1.13, "HISS": 1.6, "TASK": 0.07, "r²SCAN": 0.38}, "against amorphous InGaZn₄O₇": {"in the gap": ["HSE06", "HISS", "TASK", "r²SCAN"]}, "in_HSE06": {"both_charges_can_be_the_lowest": false, "mass_weighted_distortion_angstrom_root_u": 9.4, "note": "The two charges differ in their bonds, so the distortion and any relaxation energy include that rebonding, which may have a barrier.", "from the edges of amorphous InGaZn₄O₇, eV": {"over_valence": 1.13, "under_conduction": 1.35}, "from the edges of amorphous HfO₂, eV": {"over_valence": 1.13, "under_conduction": 4.42}, "at the fixed atoms of charge 0": {"vertical_level_eV": 2.78, "relaxation_energy_eV": 1.66}, "eV in a cell of twice the area": 1.1}}], "U = E(q+1) + E(q−1) − 2E(q), in eV, by q": {"0": {"HSE06": -0.91, "HISS": -0.9, "TASK": -0.86, "r²SCAN": -0.47}}, "charge_states": [{"charge": "+1", "formation_energy_eV": {"HSE06": 5.57, "HISS": 5.54, "r²SCAN": 6.66}, "in_HSE06": {"net_spin_moment_mu_B": 0, "atoms": [{"atom": "Ga264", "bonds_angstrom": {"O263": 1.866, "O214": 1.891, "O209": 1.894, "O207": 2.01, "O188": 2.053}, "iao_charge": 1.02}, {"atom": "Zn42", "bonds_angstrom": {"O198": 1.874, "O259": 1.972, "O193": 1.986}, "bond_angles_degrees": [86.3, 133.0, 138.8], "iao_charge": 1.46, "iao_charge_in_the_clean_stack": 1.48}, {"atom": "O188", "bonds_angstrom": {"O197": 1.449, "Ga264": 2.053, "Hf180": 2.264}, "bond_angles_degrees": [105.3, 107.1, 126.3], "iao_charge": -0.47, "iao_charge_in_the_clean_stack": -0.91}], "new_bonds_angstrom": {"Ga3–O67": 2.1, "In18–O226": 2.43, "Zn51–O93": 2.23, "Zn52–O226": 2.12, "Hf179–O198": 2.78, "O188–O197": 1.45, "O188–Ga264": 2.05, "O207–Ga264": 2.01, "O209–Ga264": 1.89, "O214–Ga264": 1.89, "O263–Ga264": 1.87}, "broken_bonds_angstrom": {"Zn42–O188": 2.77}, "largest_move_of_a_host_atom_angstrom": {"within 5 Å": 0.76, "beyond": 0.34}, "included_correction_for_periodic_images_eV": 0.02, "near_atoms_angstrom": {"Ga264": [0.03, 0.35, -0.7], "O188": [-0.5, -1.17, 0.58], "O263": [1.54, 1.17, 0.0], "O209": [-1.72, 1.04, -0.47], "O197": [0.62, -1.38, 1.47], "O214": [0.48, -1.07, -1.87], "O226": [-0.24, 1.13, 2.43], "O207": [0.22, 1.71, -2.16], "In18": [2.03, 0.43, 1.9], "Hf180": [-1.49, -2.74, -0.73], "Zn30": [0.32, 2.86, 1.76], "Zn38": [-2.19, 1.08, 2.48], "Zn51": [-0.22, -0.89, 3.36], "Hf173": [-1.45, 2.96, -1.39], "O231": [-0.38, 3.61, 0.14], "Hf166": [1.18, 0.06, -3.63], "Zn42": [-2.86, -1.62, 1.95], "O198": [-3.67, 0.04, 1.62], "O259": [-2.48, -3.3, 1.0], "O193": [-1.53, -2.23, 3.29]}}, "change of HSE06's formation energy in a cell of twice the area, eV": -0.15, "higher_forms_without_the_electronic_search": {"r²SCAN": [{"eV_higher": 0.31, "net_spin_moment_mu_B": 0, "new_bonds_angstrom": {"In18–O226": 2.44, "Zn51–O93": 2.14, "Hf180–O214": 2.43, "O188–O197": 1.49, "O188–Ga264": 1.99, "O209–Ga264": 1.87, "O214–Ga264": 2.05, "O226–Ga264": 2.12, "O263–Ga264": 1.89}, "broken_bonds_angstrom": {"Zn42–O188": 2.53, "O135–Hf166": 3.01}}, {"eV_higher": 0.39, "net_spin_moment_mu_B": 0, "new_bonds_angstrom": {"Zn38–O209": 2.09, "Zn51–O93": 1.99, "Zn52–O134": 2.09, "Zn52–O226": 2.0, "Zn60–O74": 2.16, "Hf179–O198": 2.48, "Hf180–O197": 2.15, "Hf180–O214": 2.58, "O188–O197": 1.48, "O188–Ga264": 2.03, "O207–Ga264": 1.97, "O209–Ga264": 1.95, "O214–Ga264": 1.9, "O263–Ga264": 1.88}, "broken_bonds_angstrom": {"In18–O197": 3.59, "Zn38–O93": 3.08, "Zn42–O188": 2.35, "Zn51–O197": 3.2, "Zn52–O235": 3.01, "Zn52–O252": 3.09, "Zn60–O223": 2.69}}, {"eV_higher": 0.44, "net_spin_moment_mu_B": 0, "new_bonds_angstrom": {"O188–Ga264": 1.85, "O197–Ga264": 2.04, "O207–O263": 1.51, "O209–Ga264": 2.01, "O214–Ga264": 2.06, "O226–Ga264": 2.08, "O263–Ga264": 2.0}, "broken_bonds_angstrom": {"In18–O263": 3.38}}, {"eV_higher": 0.6, "net_spin_moment_mu_B": 0, "new_bonds_angstrom": {"O188–O214": 1.45, "O188–Ga264": 1.94, "O197–Ga264": 2.03, "O209–Ga264": 1.94, "O226–Ga264": 1.93, "O263–Ga264": 1.9}, "broken_bonds_angstrom": {"Zn42–O188": 4.07}}, {"eV_higher": 0.9, "net_spin_moment_mu_B": 0, "new_bonds_angstrom": {"Zn51–O93": 2.19, "Zn52–O226": 2.2, "Zn59–O122": 2.29, "Zn60–O74": 2.11, "Hf171–O202": 2.73, "O188–Ga264": 1.9, "O197–O226": 1.49, "O197–Ga264": 2.21, "O209–Ga264": 1.89, "O214–Ga264": 1.91, "O263–Ga264": 1.94}, "broken_bonds_angstrom": {"Zn51–O226": 2.82, "Zn58–O197": 3.77, "Zn60–O223": 2.65}}]}}, {"charge": "0", "formation_energy_eV": {"HSE06": 7.61, "HISS": 8.04, "r²SCAN": 7.51}, "in_HSE06": {"net_spin_moment_mu_B": 1, "atoms": [{"atom": "Ga264", "bonds_angstrom": {"O188": 1.875, "O263": 1.974, "O209": 2.026, "O214": 2.055, "O197": 2.085, "O226": 2.121}, "iao_charge": 1.0}, {"atom": "O207", "bonds_angstrom": {"Hf151": 2.302, "Hf173": 2.308, "Hf166": 2.332}, "bond_angles_degrees": [93.6, 111.2, 152.9], "iao_charge": -0.51, "iao_charge_in_the_clean_stack": -0.86}], "new_bonds_angstrom": {"Hf179–O198": 2.72, "O188–Ga264": 1.88, "O197–Ga264": 2.09, "O209–Ga264": 2.03, "O214–Ga264": 2.06, "O226–Ga264": 2.12, "O263–Ga264": 1.97}, "largest_move_of_a_host_atom_angstrom": {"within 5 Å": 0.46, "beyond": 0.09}, "hirshfeld_spins": {"O207": 0.77}, "hyperfine_couplings_MHz": [{"atom": "O207", "isotope": "O-17", "isotropic": -56.0, "principal_values": [-307.9, 69.4, 70.5]}, {"atom": "O232", "isotope": "O-17", "isotropic": -30.5, "principal_values": [-71.1, -10.3, -10.1]}, {"atom": "O263", "isotope": "O-17", "isotropic": -9.1, "principal_values": [-26.3, -0.6, -0.4]}, {"atom": "O209", "isotope": "O-17", "isotropic": -5.5, "principal_values": [-16.7, -0.1, 0.2]}], "localised_orbitals": [{"eV": 2.54, "spin": "down", "filling": 0.0, "share_on_the_near_atoms": 0.81, "largest_shares": {"O207": 0.7}}], "included_correction_for_periodic_images_eV": 0.0, "near_atoms_angstrom": {"Ga264": [0.0, 0.0, 0.0], "O188": [-1.14, -1.4, 0.5], "O263": [1.46, 1.33, -0.11], "O209": [-1.63, 1.01, -0.65], "O214": [0.53, -1.02, -1.7], "O197": [1.23, -1.08, 1.29], "O226": [-0.38, 0.94, 1.86], "Zn51": [-0.01, -0.84, 2.86], "In18": [2.35, 0.54, 1.77], "O207": [0.21, 1.83, -2.38], "Zn30": [0.31, 2.75, 1.69], "Hf180": [-1.63, -2.82, -0.74], "Zn38": [-2.22, 1.09, 2.48], "Zn42": [-2.67, -1.6, 1.77], "Hf173": [-1.52, 2.97, -1.35], "Hf166": [1.1, 0.0, -3.5], "O231": [-0.44, 3.67, 0.14], "Hf151": [2.25, 2.54, -1.59]}}, "change of HSE06's formation energy in a cell of twice the area, eV": 0.0, "higher_forms_without_the_electronic_search": {"r²SCAN": [{"eV_higher": 0.03, "net_spin_moment_mu_B": 1, "new_bonds_angstrom": {"Hf179–O198": 2.68, "O188–Ga264": 1.88, "O197–Ga264": 2.07, "O209–Ga264": 2.02, "O214–Ga264": 2.04, "O226–Ga264": 2.12, "O263–Ga264": 1.98}}]}}, {"charge": "−1", "formation_energy_eV": {"HSE06": 8.73, "HISS": 9.64, "r²SCAN": 7.88}, "in_HSE06": {"net_spin_moment_mu_B": 0, "atoms": [{"atom": "Ga264", "bonds_angstrom": {"O188": 1.883, "O263": 2.02, "O226": 2.045, "O214": 2.047, "O209": 2.049, "O197": 2.096}, "iao_charge": 0.99}, {"atom": "O135", "bonds_angstrom": {"Hf149": 2.048, "Hf146": 2.1, "Hf164": 2.145}, "bond_angles_degrees": [104.4, 107.3, 138.9], "iao_charge": -0.78, "iao_charge_in_the_clean_stack": -0.82}, {"atom": "Hf166", "bonds_angstrom": {"O232": 2.034, "O207": 2.055, "O211": 2.076, "O112": 2.092, "O214": 2.135, "O114": 2.197}, "iao_charge": 1.58, "iao_charge_in_the_clean_stack": 1.56}], "new_bonds_angstrom": {"O188–Ga264": 1.88, "O197–Ga264": 2.1, "O209–Ga264": 2.05, "O214–Ga264": 2.05, "O226–Ga264": 2.05, "O263–Ga264": 2.02}, "broken_bonds_angstrom": {"O135–Hf166": 3.05}, "largest_move_of_a_host_atom_angstrom": {"within 5 Å": 0.47, "beyond": 0.29}, "included_correction_for_periodic_images_eV": 0.04, "near_atoms_angstrom": {"Ga264": [-0.07, 0.03, 0.13], "O214": [0.33, -1.03, -1.58], "O188": [-1.18, -1.4, 0.63], "O263": [1.48, 1.32, -0.01], "O209": [-1.73, 1.01, -0.55], "O197": [1.21, -1.08, 1.37], "O226": [-0.4, 0.95, 1.92], "O207": [0.16, 1.96, -2.26], "In18": [2.38, 0.52, 1.79], "Zn51": [-0.01, -0.85, 2.92], "Zn30": [0.33, 2.75, 1.7], "Hf180": [-1.61, -2.76, -0.71], "Hf166": [0.73, 0.24, -3.24], "Hf173": [-1.45, 2.93, -1.35], "Zn38": [-2.22, 1.05, 2.57], "Zn42": [-2.71, -1.64, 1.87], "O231": [-0.46, 3.69, 0.18], "O211": [2.62, 0.88, -2.69], "O112": [-0.97, -0.46, -4.25], "O114": [1.14, -1.78, -3.99], "O232": [0.64, 1.45, -4.88], "Hf146": [4.28, -0.08, -3.39], "O135": [3.06, -0.56, -5.02], "Hf149": [2.15, -2.21, -5.84], "Hf164": [3.86, 0.59, -6.64]}}, "change of HSE06's formation energy in a cell of twice the area, eV": -0.03, "higher_forms_without_the_electronic_search": {"HSE06": [{"eV_higher": 0.15, "net_spin_moment_mu_B": 0, "new_bonds_angstrom": {"Ga3–O67": 2.17, "Zn38–O209": 2.07, "Zn51–O93": 2.2, "Hf171–O202": 2.49, "O188–Ga264": 1.87, "O197–Ga264": 1.92, "O214–Ga264": 1.96, "O226–Ga264": 2.08, "O263–Ga264": 1.95}, "broken_bonds_angstrom": {"Zn38–O93": 2.67, "O119–Hf171": 3.22, "Hf147–O229": 3.03, "Hf164–O233": 2.84}}], "r²SCAN": [{"eV_higher": 0.17, "net_spin_moment_mu_B": 0, "new_bonds_angstrom": {"Zn38–O209": 2.09, "Zn51–O93": 2.21, "Hf171–O202": 2.51, "O188–Ga264": 1.87, "O197–Ga264": 1.92, "O214–Ga264": 1.95, "O226–Ga264": 2.08, "O263–Ga264": 1.95}, "broken_bonds_angstrom": {"Zn38–O93": 2.59, "O119–Hf171": 3.2, "Hf147–O229": 3.04}}]}}], "to_add_to_HSE06's_formation_energies_eV": {"with Hf from amorphous HfO₂ that is in equilibrium with the element O": -10.39}, "charges_tried_and_not_held": {"r²SCAN": {"+4": "a hole lay in the stack's own filled states, wholly or in part", "+3": "a hole lay in the stack's own filled states, wholly or in part", "+2": "a hole lay in the stack's own filled states, wholly or in part"}}, "agreement_of_the_functionals": {"formation_energies_of_one_sign": "3 of 3"}, "run_times": ["r²SCAN relaxation in our DFT code, 23 runs (263 atoms): 108 to 2,609 s each on 16 vCPUs (AMD EPYC, Intel Xeon, Intel Xeon 6975P-C).", "search of the defect's forms with the learned potential PET-MAD, 2 runs (263 atoms): 193 to 241 s each on 16 vCPUs (AMD EPYC, Intel Xeon).", "r²SCAN single point with a search for lower states in our DFT code, 4 runs (263 atoms): 173 to 371 s each on 32 vCPUs (AMD EPYC, Intel Xeon).", "r²SCAN rough single points on the proposed forms in our DFT code, 4 runs (263 atoms): 155 to 445 s each on 16 vCPUs (AMD EPYC, Intel Xeon).", "relaxations with a learned potential, and not DFT, 6 runs (263 atoms): 8 to 17 s each on one shared H100.", "HSE06 relaxation in our DFT code, 2 runs (263 to 526 atoms): 42 to 44 s each on one H200.", "HSE06 single point with a search for lower states in our DFT code, 5 runs (263 atoms): 1,211 to 3,041 s each on 32 vCPUs (AMD EPYC, Intel Xeon).", "HSE06 relaxation in our DFT code, 5 runs (263 atoms): 787 to 2,237 s each on 32 vCPUs (AMD EPYC, AMD EPYC 9755, Intel Xeon).", "HISS single point with a search for lower states in our DFT code, 4 runs (263 atoms): 1,617 to 2,941 s each on 32 vCPUs (AMD EPYC, Intel Xeon).", "TASK single point with a search for lower states in our DFT code, 4 runs (263 atoms): 174 to 279 s each on 32 vCPUs (AMD EPYC).", "HSE06 relaxation in our DFT code, 3 runs (526 atoms): 99 to 191 s each on one H100."]}